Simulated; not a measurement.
{"formula": "MnRu2Ir5", "space_group": "I4/mmm", "property": "Mössbauer parameters", "of": {"nucleus": "99Ru"}, "method": {"name": "r²SCAN", "program": "dft", "known_error": "In our tests its isomer shifts missed 11 measured ones by 0.06 mm/s on average, of a range of 1.9."}, "notes": ["The parameters are for atoms at rest. Velocities are for the γ ray of 89.4 keV. The coupling is eQVzz, for the excited level's tabulated quadrupole moment Q of +231 mb (Stone, IAEA, INDC(NDS)-0833, 2021).", "The hyperfine field rests on the calculated magnetic order, leaves out its orbital and dipolar parts, which can be as large, and isn't given as a value. In our tests on two oxides, with parallel spins, it was 0.9 and 2.9 times the measured one.", "The isomer shift is against Ru metal, from the density at the nucleus by a straight line that is fitted to the measured shifts of 11 sites. Four of those are complex ions, which we calculated in salts of our own choice. We haven't compared this nucleus's calculated couplings with measured ones.", "Spin–orbit coupling is left out, which can move the gradients at and beside Ir. In our tests it moved some heavy elements' by next to nothing, and Bi's in Bi₂Se₃ by over half.", "The gradients are those of the magnetic state, whose order, uneven filling of the orbitals or slight distortion can give a site a gradient or an asymmetry that the structure's symmetry forbids.", "The remaining notes are on the crystal's structure and ground state.", "r²SCAN can give a metal moments that are too large, or that the real one lacks, and can choose the wrong order."], "values": {"sites": {"Ru": {"isomer_shift_mm_per_s": -0.09, "quadrupole_coupling_mm_per_s": -0.06, "Vzz_1e21_V_per_m2": -0.79, "asymmetry": 0, "Vzz_axis": "along c", "contact_hyperfine_field_T": null}}}, "structure": {"cell": {"a": 3.808, "c": 15.34}, "sites": [["Mn", "2a", 0, 0, 0], ["Ru", "4e", 0, 0, 0.2491], ["Ir", "2b", 0, 0, 0.5], ["Ir", "8g", 0, 0.5, 0.127]], "relaxed_in": "r²SCAN", "starting_structure": "a calculated one from the Alexandria database"}, "ground_state": {"method": "r²SCAN", "program": "dft", "energy_above_hull_meV_per_atom": 14, "magnetic_order": "ferromagnetic"}, "notes_on_the_results": {"notes": ["At Ru the calculation gives a contact hyperfine field of +1.1 T, counted as positive along the crystal's net spin moment.", "By Löwdin's projections, Ru's d orbitals hold 7.19 electrons, and dxy + dx²−y² − (dxz + dyz)/2 − dz² is +0.02, with z along the axis of Vzz. These counts move charge from anions to cations, so they compare only between sites with like neighbours, and to about 0.03 electron. A positive imbalance makes Vzz more positive, but uneven p orbitals, which aren't counted, often outweigh it."]}, "run_times": {"this_property": ["r²SCAN single point with electric field gradients, 2 runs (8 atoms, spin-polarised): 46 s (1,728 k-points) and 93 s (3,888 k-points) on 16 vCPUs (AMD EPYC).", "r²SCAN single point (8 atoms, 800 k-points, spin-polarised): 73 s on 4 vCPUs (AMD EPYC).", "Together these used 42 vCPU-minutes."]}}